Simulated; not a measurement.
{"film": "amorphous In–Zn oxide (In:Zn = 1:1)", "defect": "a proton", "series": "Protons in whole cells of amorphous In–Ga–Zn oxides, from film to film", "method": "Plane-wave PAW DFT in our DFT code, at the one k-point (¼, ¼, ¼) and at the film's own fixed lattice. r²SCAN found the structures, with the middle of a smooth cutoff at 330 eV in the searches and then at 540 eV. HSE06, DD-PBE0 and HISS are single points at those structures, at 510 eV. DD-PBE0 has 1/ε∞ = 0.248 of exact exchange, by the film's calculated ε∞, and HISS is a double range-separated hybrid. An even number of electrons was relaxed without spin, and then tested for a lower magnetic state in r²SCAN, but not in the hybrids. \"HSE06, relaxed\" has each structure converged again in HSE06. The search alone was at the k-point (½, ½, ½). A site is named by the metals about its O in the perfect film. The proton was relaxed from three starts on every O, and from more on the lower ones, with no anneal of the film. The hydride was relaxed in holes throughout the cell, and again about the lowest. A minimum or a hop wasn't kept if its atoms that move over 0.5 Å are 20 or more, and form a chain across the cell, and so join their own images. A glass can relax for good when it's disturbed. So at low or limiting minima the defect was undone and the film relaxed, and any gain of over 0.05 eV was added back there, and at each minimum that is nearer to that film than to the first. That test can miss a gain, so a low site may still owe some of its depth to one. It can also find a gain that a form hadn't taken, which puts that form too high. At −1, H was also searched throughout the cell as a hydroxyl beside two electrons that metals trap, mostly by drawing two metals together as the O between them made way. That search was at (¼, ¼, ¼), and passed over any form whose undoing left the glass itself lower. Each such form has its own correction for images. It had no hops, so how fast it arises is unknown. Hops between those minima were then tried in rounds, the likeliest to carry the flow first, by nudged elastic bands or from guessed saddles, and each saddle was converged and relaxed down both sides. It gets the lesser of their gains, and lies no lower than either. A converged elastic band also joins its own ends, at its top, and a low one that failed to was run longer, with twice the images. A band can step over a narrow saddle or a gain, or pass through a minimum or a hop that spans the cell, and so may join its ends too low. The search paired only minima whose O lie within 3.5 Å in the perfect film, and tried at most two hops between two O. But the film can shift two O together, so a last stage also allowed pairs whose O lie further apart, and any hop that was guessed to be low. It tried those that were likely to lower the way across, in up to six rounds. The long-range barrier is the top of the lowest way that was found from a site to its own periodic image, over the cell's lowest site, without the zero-point energy. The diffusivity D is that of one defect in equilibrium on the whole periodic network, as the mean of three axes. The search aims at the lowest way in any direction, so D is often that of one channel, which repeats from cell to cell. Rates are from harmonic transition-state theory with quantum modes and no thermal expansion, times Skodje and Truhlar's tunnelling factor for a parabolic barrier. A prefactor is one saddle's rate divided by exp(−barrier/kT), so it includes the zero-point energy, which the barrier leaves out. Every method's rate has r²SCAN's prefactor, in which any other mode within 15 cm⁻¹ of zero counts as 15. The modes are the whole cell's, at the search's settings. A site's share of the time includes its vibrations' free energy, and a rate from the lowest site counts only for that site's share. Only the sites and saddles that matter most were converged at 540 eV, and have their own hybrids and modes. The rest keep the search's energies, moved as those moved on average, though a hybrid can reorder them by a few tenths of an eV. A linear fit of ours, of the hybrids' energies to interatomic distances, then picked any further minima of charge +1 that a hybrid might put under the lowest, and up to three of those were converged too. One was passed over if it lay in another relaxed film, or if its own or a neighbour's undoing showed a gain in r²SCAN, or by that fit one of over half its depth in a hybrid. No value is the fit's. It also picked saddles to converge, where their assumed heights made a hybrid's way across seem too low or too high. A step's free energy is never taken as lower than that of either end. Where unconverged minima more than halved D in that way, the weightiest were converged too. A missed hop would make D too low, and a missed deeper site too high. A real film also has rarer and deeper sites than one cell, and other defects that trap, so fewer defects should move more slowly there. A formation energy has the Fermi level at the same method's conduction edge, with the atoms at rest, counts O from ½O₂ and H from ½H₂, and has Kumagai and Oba's correction for a charge's images, as the mean over the cell's converged structures at that charge. The level is the Fermi level at which the lowest forms that were found at the two charges tie, wherever they lie in the cell. It's counted from that edge, so one in the gap is negative. D at the edge is for the Fermi level at the conduction edge, if the proton freely becomes the cell's lowest hydride or, where that was searched, its lowest hydroxyl beside two trapped electrons, which are assumed not to move. It counts H's own three modes in each. A hydride can in fact hop, which may raise it by several decades where the (+1/−1) level is in the gap, while a lower form at −1 would lower it. In, Ga and Zn count as bonded to O within 2.65, 2.35 and 2.5 Å, and to H within 2.45, 2.2 and 2.25. A bond to O is broken or made if it passes that by 0.15 Å on both sides.", "film's_making": "The film is modelled by 7 cubic, periodic and stoichiometric cells of 162 atoms, with no surface and no hydrogen of their own. A learned potential cooled each from a melt, at 10 K/ps from 1,900 to 700 K, at no pressure. 5 more of this film's cells were dropped for beginning to crystallise. r²SCAN relaxed the cells to zero pressure, though a cube keeps a shear stress of about 1 GPa, and aged them: it put a vacancy (neutral, and +2) or a proton at each O, or a hydride beside each metal atom, relaxed, undid that and relaxed again, and kept any form that was over 0.04 eV lower with no O–O or metal–metal bond. A wider search can still find lower ones. A sputtered or ALD film isn't made so, and its structure may differ.", "known_errors": "In six cells of different compositions, r²SCAN's search went on with more starts at every O and about 70% more hops, but within its limits on which minima it pairs. That moved the barrier by at most 0.04 eV (3%), and D at 300 °C by at most 0.4 of a decade. An anneal by a learned potential, of 32 ps at up to 900 K, then led to a deeper site in two, by 0.12 and 0.18 eV (9 and 15% of the barrier, and about a decade in D), or in all six, by up to 0.5, if changes that span the cell count. In 14 cells the lowest site and the two weightiest saddles were converged again in a cell eight times as large, in r²SCAN at the lower cutoff and with no new search. The heights of 27 saddles moved by 0.12 eV (root mean square; 9% of the mean barrier), and by up to 0.3, while 1 didn't converge. None of those cells was of lowered density. Some of a site's depth in a hybrid may be a gain of the film's that r²SCAN lacks. The remaining tests were of single hops in such films. At the full cutoff and with opposite finite differences, 12 hops' r²SCAN prefactors moved by 0.08 of a decade (root mean square; 20%), but the harmonic approximation itself wasn't tested. At the same structures, 31 r²SCAN barriers differed in VASP by 0.05 eV (root mean square; 6%). Against the RPA at the same structures, 36 barriers of defects with H were on average 12% lower in r²SCAN, and 7 to 8% in HSE06 and DD-PBE0, while HISS's scattered by 12%. For 24 of bare vacancies, the root mean square difference was 5% in HSE06 and DD-PBE0, 10% in r²SCAN and 14% in HISS.", "lab_check": "For H⁺ in crystalline In₂O₃, HSE06's diffusivity at 450 °C was 6 times the measured one, within our bar of 30 times, but its activation energy was 44% (0.21 eV) too high, which misses our bar of 25%. In amorphous InGaZnO₄, HSE06's diffusivity (a geometric mean of eight cells) was off from four measured ones by a factor of 12 (from the logarithms' root mean square), within the bar of 30, being about 12 times too low at 100 °C and 19 times too high at 400. Its activation energy was 54% (0.44 eV) over the slope through those four, which misses the bar of 25%, and the other methods' were 46 to 68% over. The search was widened after the first comparison, in which HSE06 had a factor of 14 and 61%. The four are from one study, by way of a later paper's figure, of films rich in H whose ratio we took to be 1:1:1, and don't lie on one line: deuterium's slope up to 200 °C is 0.89 eV, and H's from 300 °C is 1.29. In crystalline ZnO, where we set no bar as measured slopes disagree, HSE06's diffusivity at 300 °C was about 85 times two measured ones, which traps may lower. Models of films' anneals and transistors' drift that were built on like calculations have missed their tests against measurements.", "cell": {"name": "cell 3", "atoms": "In36 Zn36 O90", "side_Å": 12.68, "film's_density_g/cm³": 6.32, "defects_per_cm³": "5e+20"}, "search": "408 relaxations and 413 tried hops (8 of them in the last stage) gave 403 minima and 306 saddles that were kept. Of those, 9 sites and 18 tops were converged at 540 eV and kept, which in r²SCAN at 300 °C have 89% of the defect's time and 69% of the resistance. The main ones are given.", "lowest_sites": [{"site": "O 115 (In3Zn)", "hydrogen": [{"nearest_O_Å": 0.995, "next_O_Å": 1.66, "between_those_O_Å": 2.53, "nearest_O's_metals": "Zn at 1.99 Å (4 O), In at 2.15 Å (6 O), In at 2.22 Å (6 O)", "Bader_charge_e": 0.62}], "film's_change": {"furthest_move": "O by 1.18 Å", "move_over_0.5_Å": "2 O", "bonds_broken": "1 In–O and 1 Zn–O", "bonds_made": "2 Zn–O"}, "over_the_lowest_eV": {"r²SCAN": 0.0, "HSE06": 0.03, "DD-PBE0": 0.03, "HISS": 0.23, "HSE06, relaxed": 0.02}, "share_of_the_defect's_time_in_r²SCAN": {"100 °C": "78%", "400 °C": "51%"}}, {"site": "O 137 (In3Zn)", "hydrogen": [{"nearest_O_Å": 0.982, "next_O_Å": 1.76, "between_those_O_Å": 2.74, "nearest_O's_metals": "Zn at 2.07 Å (5 O), In at 2.20 Å (5 O), In at 2.32 Å (6 O)", "Bader_charge_e": 0.59}], "film's_change": {"furthest_move": "O by 1.19 Å", "move_over_0.5_Å": "3 O, 4 Zn and 1 In", "bonds_broken": "2 In–O and 5 Zn–O", "bonds_made": "2 In–O and 4 Zn–O"}, "over_the_lowest_eV": {"r²SCAN": 0.05, "HSE06": 0.07, "DD-PBE0": 0.07, "HISS": 0.19, "HSE06, relaxed": 0.07}, "share_of_the_defect's_time_in_r²SCAN": {"100 °C": "1%", "400 °C": "2%"}}, {"site": "O 129 (In2Zn)", "hydrogen": [{"nearest_O_Å": 0.987, "next_O_Å": 1.68, "between_those_O_Å": 2.64, "nearest_O's_metals": "In at 2.09 Å (5 O), In at 2.13 Å (5 O)", "Bader_charge_e": 0.62}], "film's_change": {"furthest_move": "O by 1.27 Å", "move_over_0.5_Å": "2 O and 1 Zn", "bonds_broken": "1 In–O and 4 Zn–O", "bonds_made": "3 Zn–O"}, "over_the_lowest_eV": {"r²SCAN": 0.08, "HSE06": 0.0, "DD-PBE0": 0.0, "HISS": 0.0, "HSE06, relaxed": 0.0}, "share_of_the_defect's_time_in_r²SCAN": {"100 °C": "0%", "400 °C": "1%"}}], "lowest_way_across_in_r²SCAN": {"steps": 28, "sites": "O 112 (InZn3), O 137 (In3Zn), O 103 (InZn3), O 120 (In2Zn2), O 80 (InZn3), O 161 (InZn3), O 157 (In2Zn2), O 132 (InZn3), O 104 (In2Zn2), O 142 (InZn3), O 160 (In2Zn2), O 91 (InZn4), O 112 (InZn3)"}, "limiting_steps": [{"step": "the proton moves to another O", "top": "a saddle", "sites": ["In2Zn2", "InZn3"], "H_moves_Å": 1.67, "film's_change": {"furthest_move": "O by 0.98 Å", "move_over_0.5_Å": "3 O and 1 Zn", "bonds_broken": "5 Zn–O", "bonds_made": "2 In–O and 1 Zn–O"}, "hydrogen": [{"nearest_O_Å": 1.207, "next_O_Å": 1.27, "between_those_O_Å": 2.47, "nearest_O's_metals": "Zn at 2.03 Å (4 O), Zn at 2.04 Å (4 O), In at 2.11 Å (6 O)", "Bader_charge_e": 0.6}], "atoms_within_3.5_Å_of_the_moving_H_xyz": "H 0.00 0.00 0.00; O -0.51 1.09 0.09; O 0.40 -1.19 -0.16; Zn -1.47 -1.48 0.38; Zn 1.21 1.52 1.08; In -0.63 1.76 -1.91; In 0.61 -1.26 -2.40; O 0.03 1.16 2.61; Zn -1.68 1.78 1.60; O -1.31 -0.20 -2.64; O 2.71 1.36 -0.07; O 1.30 0.81 -2.69; O -3.22 -0.53 0.11; Zn 3.28 -0.47 -0.13; O -1.65 -1.64 2.41", "imaginary_wavenumber_cm⁻¹": 1008, "over_the_lowest_site_eV": {"r²SCAN": 1.22, "HSE06": 1.36, "DD-PBE0": 1.37, "HISS": 1.7, "HSE06, relaxed": 1.36}, "prefactor_from_r²SCAN's_lowest_site_THz": {"100 °C": 1600.0, "200 °C": 730.0, "300 °C": 450.0, "400 °C": 320.0}, "share_of_the_network's_resistance_in_r²SCAN": {"100 °C": "21%", "400 °C": "11%"}}, {"step": "the proton moves to another O", "top": "a saddle", "sites": ["In3Zn", "In3Zn"], "H_moves_Å": 1.86, "film's_change": {"furthest_move": "Zn by 0.55 Å", "move_over_0.5_Å": "1 Zn and 1 In", "bonds_made": "2 In–O"}, "hydrogen": [{"nearest_O_Å": 1.114, "next_O_Å": 1.38, "between_those_O_Å": 2.47, "nearest_O's_metals": "In at 2.18 Å (5 O), In at 2.23 Å (5 O), In at 2.31 Å (5 O)", "Bader_charge_e": 0.6}], "atoms_within_3.5_Å_of_the_moving_H_xyz": "H 0.00 0.00 0.00; O -0.96 -0.48 -0.29; O 0.95 0.75 0.66; In -1.57 1.56 0.20; Zn 2.30 -0.50 -0.04; In -0.13 -2.44 0.61; O 1.34 -2.14 -0.91; O -1.50 0.91 2.28; In 0.67 0.38 2.82; O 0.52 -1.71 2.44; Zn -0.35 0.83 -3.06; O -1.31 2.15 -2.01; O 1.51 0.51 -2.80; In -2.77 -1.28 -1.33", "imaginary_wavenumber_cm⁻¹": 493, "over_the_lowest_site_eV": {"r²SCAN": 1.19, "HSE06": 1.24, "DD-PBE0": 1.25, "HISS": 1.5, "HSE06, relaxed": 1.24}, "prefactor_from_r²SCAN's_lowest_site_THz": {"100 °C": 850.0, "200 °C": 450.0, "300 °C": 300.0, "400 °C": 230.0}, "share_of_the_network's_resistance_in_r²SCAN": {"100 °C": "18%", "400 °C": "3%"}}, {"step": "the proton moves to another O", "top": "a saddle", "sites": ["InZn4", "InZn3"], "H_moves_Å": 3.22, "film's_change": {"furthest_move": "Zn by 0.67 Å", "move_over_0.5_Å": "2 Zn", "bonds_broken": "1 Zn–O", "bonds_made": "1 In–O"}, "hydrogen": [{"nearest_O_Å": 1.17, "next_O_Å": 1.26, "between_those_O_Å": 2.43, "nearest_O's_metals": "Zn at 2.00 Å (4 O), Zn at 2.01 Å (4 O), In at 2.14 Å (5 O)", "Bader_charge_e": 0.6}], "atoms_within_3.5_Å_of_the_moving_H_xyz": "H 0.00 0.00 0.00; O 0.47 0.72 -0.79; O -0.39 -0.84 0.86; Zn 0.30 -1.04 -1.74; Zn -1.37 0.88 1.40; In 2.41 1.23 -0.06; In 1.40 -0.53 2.34; O -1.59 -1.62 -1.81; O 1.31 -2.50 -0.98; O 1.75 1.56 1.88; Zn 0.28 1.67 -2.55; Zn 0.36 -3.01 0.61; O -0.41 0.47 3.14; Zn -1.95 -2.00 1.61; O -0.93 2.80 1.33; O 3.08 -0.74 0.89; O -3.20 0.62 0.76", "imaginary_wavenumber_cm⁻¹": 726, "over_the_lowest_site_eV": {"r²SCAN": 1.11, "HSE06": 1.18, "DD-PBE0": 1.19, "HISS": 1.46, "HSE06, relaxed": 1.18}, "prefactor_from_r²SCAN's_lowest_site_THz": {"100 °C": 750.0, "200 °C": 320.0, "300 °C": 190.0, "400 °C": 130.0}, "share_of_the_network's_resistance_in_r²SCAN": {"100 °C": "8%", "400 °C": "12%"}, "sets_the_barrier_in": ["r²SCAN"]}, {"step": "the proton moves to another O", "top": "a saddle", "sites": ["InZn3", "In3Zn"], "H_moves_Å": 1.94, "film's_change": {"furthest_move": "Zn by 0.66 Å", "move_over_0.5_Å": "1 Zn", "bonds_made": "1 Zn–O"}, "hydrogen": [{"nearest_O_Å": 1.152, "next_O_Å": 1.3, "between_those_O_Å": 2.44, "nearest_O's_metals": "Zn at 1.99 Å (4 O), Zn at 2.01 Å (4 O), Zn at 2.04 Å (4 O)", "Bader_charge_e": 0.6}], "atoms_within_3.5_Å_of_the_moving_H_xyz": "H 0.00 0.00 0.00; O -1.04 0.49 -0.04; O 1.11 -0.62 0.26; Zn -0.65 0.09 1.92; Zn -0.08 2.12 -0.65; Zn -1.71 -1.29 -0.67; O 1.47 1.30 -1.60; O -0.32 -1.17 -2.26; In 1.71 -0.89 -1.71; O -0.96 -1.77 1.71; In 0.79 -2.70 0.85; In 2.59 0.27 1.60; O 0.94 0.72 2.83; O -1.02 -3.18 -0.54; O -0.80 3.20 0.86", "imaginary_wavenumber_cm⁻¹": 524, "over_the_lowest_site_eV": {"r²SCAN": 1.14, "HSE06": 1.16, "DD-PBE0": 1.16, "HISS": 1.35, "HSE06, relaxed": 1.14}, "prefactor_from_r²SCAN's_lowest_site_THz": {"100 °C": 97.0, "200 °C": 57.0, "300 °C": 40.0, "400 °C": 31.0}, "share_of_the_network's_resistance_in_r²SCAN": {"100 °C": "8%", "400 °C": "6%"}, "sets_the_barrier_in": ["HSE06", "DD-PBE0", "HSE06, relaxed"]}, {"step": "the proton moves to another O", "top": "a saddle", "sites": ["In2Zn2", "InZn3"], "H_moves_Å": 1.07, "film's_change": {"furthest_move": "O by 0.31 Å"}, "hydrogen": [{"nearest_O_Å": 1.214, "next_O_Å": 1.23, "between_those_O_Å": 2.42, "nearest_O's_metals": "Zn at 1.94 Å (4 O), In at 2.18 Å (5 O), In at 2.19 Å (6 O)", "Bader_charge_e": 0.6}], "atoms_within_3.5_Å_of_the_moving_H_xyz": "H 0.00 0.00 0.00; O -1.13 0.18 0.41; O 1.15 0.15 -0.40; In 0.03 1.99 0.84; Zn -1.76 -0.03 -1.42; Zn 1.16 -1.61 -1.32; Zn 2.16 -0.37 1.27; O 0.62 0.62 2.38; O -0.61 -1.45 -2.14; In -1.24 -0.37 2.52; Zn 2.53 1.53 -0.93; O 1.79 -2.24 1.51; O -0.39 3.18 -0.88; O -1.36 1.19 -2.89; O 2.01 2.76 0.56", "imaginary_wavenumber_cm⁻¹": 882, "over_the_lowest_site_eV": {"r²SCAN": 1.19, "HSE06": 1.22, "DD-PBE0": 1.23, "HISS": 1.45, "HSE06, relaxed": 1.2}, "prefactor_from_r²SCAN's_lowest_site_THz": {"100 °C": 92.0, "200 °C": 44.0, "300 °C": 28.0, "400 °C": 21.0}, "share_of_the_network's_resistance_in_r²SCAN": {"100 °C": "2%", "400 °C": "1%"}, "sets_the_barrier_in": ["HISS"]}], "long-range_barrier_eV": {"r²SCAN": 1.11, "HSE06": 1.16, "DD-PBE0": 1.16, "HISS": 1.45, "HSE06, relaxed": 1.14}, "its_range_across_methods": {"eV": 0.34, "percent_of_their_mean": 28}, "that_barrier_plus_the_lowest_site's_formation_energy_eV": {"r²SCAN": -0.31, "HSE06": -0.22, "DD-PBE0": 0.07, "HISS": 0.12, "HSE06, relaxed": -0.19}, "level_(+1/−1)_between_the_lowest_forms,_with_H⁻_alone_at_−1,_from_the_conduction_edge_eV": {"r²SCAN": 1.41, "HSE06": 1.31, "DD-PBE0": 1.02, "HISS": 1.06, "HSE06, relaxed": 1.27}, "that_level_with_the_lower_of_H⁻_and_a_hydroxyl_beside_two_trapped_electrons_eV": {"r²SCAN": 1.23, "HSE06": 1.09, "DD-PBE0": 0.8, "HISS": 0.91, "HSE06, relaxed": 1.02}, "methods_agree_on_that_one's_sign": true, "note_on_it": "In r²SCAN it rests on a shallow trap, whose electrons the band may take in a larger cell.", "diffusivity": {"100 °C": {"log10_of_D_in_cm²/s": {"r²SCAN": -15.0, "HSE06": -15.7, "DD-PBE0": -15.6, "HISS": -18.4, "HSE06, relaxed": -15.6}, "range_in_decades": 3.4, "log10_of_D_at_the_edge": "the same", "proton's_over_deuteron's_in_r²SCAN": 2.5}, "200 °C": {"log10_of_D_in_cm²/s": {"r²SCAN": -12.1, "HSE06": -12.6, "DD-PBE0": -12.6, "HISS": -14.6, "HSE06, relaxed": -12.6}, "range_in_decades": 2.5, "log10_of_D_at_the_edge": "the same", "proton's_over_deuteron's_in_r²SCAN": 2.0}, "300 °C": {"log10_of_D_in_cm²/s": {"r²SCAN": -10.2, "HSE06": -10.7, "DD-PBE0": -10.6, "HISS": -12.1, "HSE06, relaxed": -10.6}, "range_in_decades": 2.0, "log10_of_D_at_the_edge": "the same", "proton's_over_deuteron's_in_r²SCAN": 1.8}, "400 °C": {"log10_of_D_in_cm²/s": {"r²SCAN": -8.9, "HSE06": -9.3, "DD-PBE0": -9.3, "HISS": -10.5, "HSE06, relaxed": -9.2}, "range_in_decades": 1.6, "log10_of_D_at_the_edge": "the same", "proton's_over_deuteron's_in_r²SCAN": 1.6}}, "Arrhenius_fit_of_D": {"activation_energy_eV": {"r²SCAN": 1.01, "HSE06": 1.06, "DD-PBE0": 1.06, "HISS": 1.31, "HSE06, relaxed": 1.06}, "log10_of_D0_in_cm²/s": {"r²SCAN": -1.3, "HSE06": -1.4, "DD-PBE0": -1.3, "HISS": -0.6, "HSE06, relaxed": -1.3}}, "notes": ["The defect was undone at 95 minima of charge +1, and the film gained under 0.05 eV at each.", "At 1 of the converged sites and tops the run in relaxed HSE06 failed or moved away, so the HSE06 single point stands in, plus the others' mean change on relaxing."], "run_times": ["rough r²SCAN relaxations of a search, in our DFT code, 99 runs (162 atoms): 38 to 341 s each on 4 vCPUs (AMD EPYC, Intel Xeon).", "rough r²SCAN searches for saddles, from guesses or nudged elastic bands, with their descents, in our DFT code, 135 runs (163 atoms): 469 to 4,048 s each on 4 vCPUs (AMD EPYC, Intel Xeon).", "rough r²SCAN nudged elastic bands with twice the images, and their saddles and descents, in our DFT code, 3 runs (163 atoms): 446 to 813 s each on 8 vCPUs (AMD EPYC).", "rough r²SCAN searches for saddles, from guesses or nudged elastic bands, with their descents, in our DFT code, 8 runs (163 atoms): 113 to 1,034 s each on 8 vCPUs (AMD EPYC, Intel Xeon).", "rough r²SCAN relaxations of a search, in our DFT code, 2 runs (162 atoms): 93 to 99 s each on 8 vCPUs (AMD EPYC, Intel Xeon).", "r²SCAN relaxation and single point, in our DFT code, 9 runs (163 atoms): 11 to 14 s each on one H200.", "single points in HSE06, DD-PBE0, HISS, with the search for lower states, in our DFT code, 19 runs (163 atoms): 35 to 43 s each on one H200.", "HSE06 relaxation and single point, in our DFT code, 9 runs (163 atoms): 18 to 25 s each on one H200.", "the whole cell's rough r²SCAN force constants, by finite differences, in our DFT code, 18 runs (163 atoms): 108 to 139 s each on one H200.", "r²SCAN saddle search and single point, in our DFT code, 9 runs (163 atoms): 12 to 15 s each on one H200.", "HSE06 saddle search and single point, in our DFT code, 10 runs (163 atoms): 24 to 65 s each on one H200.", "r²SCAN saddle search and single point, in our DFT code (163 atoms): 13 s on one H100.", "the whole cell's rough r²SCAN force constants, by finite differences, in our DFT code, 9 runs (163 atoms): 129 to 192 s each on one H100.", "the molecule H₂ in each method, in our DFT code (2 atoms): 56 s on one H200.", "r²SCAN saddle search and single point, in our DFT code, 8 runs (163 atoms): 207 to 954 s each on 8 vCPUs (AMD EPYC, Intel Xeon).", "single points in HSE06, DD-PBE0, HISS, with the search for lower states, in our DFT code, 8 runs (163 atoms): 37 to 61 s each on one H100.", "HSE06 saddle search and single point, in our DFT code, 8 runs (163 atoms): 27 to 38 s each on one H100."]}